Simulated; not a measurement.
{"material": "amorphous Hf₀.₆Mg₀.₄O₁.₆ on Si", "family": "amorphous insulators on silicon, germanium and other cubic channels", "design": {"channel": "Si", "host": "Hf", "guest": "Mg", "share": 0.4, "nitrogen": 0}, "what": "one cell of amorphous Hf₀.₆Mg₀.₄O₁.₆", "formula": "Hf24Mg16O64", "method": "Quenched from the melt with the learned potential PET-MAD, which also gave the vibrations, and relaxed with its cell in r²SCAN (our DFT code). The gap with vibrations is from one snapshot, so its difference from the gap at rest is noisy. A gap is at Γ. It passes over one filled level for every 20 anions, and up to as many empty ones that are spread over fewer than ten atoms. The optical permittivity is from r²SCAN in VASP.", "check_against_measurements": {"summary": "This method failed its check, against internal photoemission from one group on 12 channels and photoemission from seven groups on silicon. Between channels, a change in the insulator's conduction edge over the channel's valence edge was 0.68 eV off (root mean square), where 0.5 was allowed and predicting no change gives 0.70. A change of insulator was 0.69 eV off for electrons, against 0.64, and 0.87 for holes, against 0.92. Without silica, both were about twice as far off as predicting no change. Against internal photoemission, the conduction edges of insulators other than silica lay 0.5 eV too low on silicon, on average, and 0.5 eV too high on germanium. Barriers for holes were 0.7 eV too high on average, and Al₂O₃'s and HfO₂'s on silicon 0.9 to 2.3 eV too high. Nine of the alloy channels weren't compared, SiGe among them. The channel's gap, which the barrier for electrons subtracts, is unchecked, as are the density, the permittivity and the bonds.", "properties": {}}, "caveats": ["By our own rule, a cell is partly crystallised if its cations' strongest Bragg peak is over half a perfect crystal's. Glassy ones have 0.15 to 0.4 of it, and some lie between.", "The hybrid's gaps of these glasses can miss those of real films by about 2 eV either way. Silica's is 9.9 eV against a measured 8.9 (Afanas'ev and Stesmans, 2000)."], "quench_ps": 14.4, "partly_crystallised": false, "density_g_cm3": 7.094, "optical_permittivity_zz": 3.621, "gap_ev": {"r2scan": 4.65, "hse06": 5.66, "dielectric_dependent_pbe0": 6.647, "dielectric_dependent_pbe0_with_vibrations": 6.267}, "cations": {"Hf": {"anions_around": 5.875, "median_bond_angstrom": 2.082}, "Mg": {"anions_around": 4.812, "median_bond_angstrom": 2.032}}, "largest_force_left_ev_angstrom": 0.048, "structure_from_learned_potential": {"lattice_angstrom": [[11.025, 0.0, 0.0], [0.0, 11.025, 0.0], [0.0, 0.0, 11.025]], "sites_fractional": [["O", 0.3468, 0.8212, 0.6894], ["Hf", 0.5278, 0.4561, 0.7779], ["Hf", 0.7523, 0.8047, 0.0043], ["O", 0.0408, 0.9748, 0.3007], ["Hf", 0.2769, 0.6879, 0.0557], ["O", 0.9431, 0.591, 0.8293], ["O", 0.3605, 0.3792, 0.7437], ["Hf", 0.9344, 0.4171, 0.7663], ["O", 0.8779, 0.6939, 0.3163], ["O", 0.601, 0.8922, 0.7079], ["Hf", 0.3502, 0.4039, 0.5482], ["O", 0.8995, 0.3437, 0.9341], ["O", 0.1284, 0.4161, 0.0537], ["O", 0.966, 0.29, 0.6306], ["Mg", 0.1167, 0.2101, 0.7055], ["Hf", 0.272, 0.9387, 0.7938], ["O", 0.2677, 0.2457, 0.9231], ["O", 0.1103, 0.3872, 0.7857], ["Hf", 0.7822, 0.8476, 0.2988], ["O", 0.9192, 0.478, 0.1931], ["O", 0.5459, 0.5617, 0.2374], ["Hf", 0.6248, 0.0553, 0.8124], ["O", 0.0786, 0.7386, 0.4712], ["Mg", 0.3892, 0.2015, 0.8032], ["O", 0.4254, 0.0336, 0.8695], ["O", 0.7421, 0.4688, 0.3711], ["O", 0.8203, 0.2248, 0.1752], ["O", 0.2703, 0.0992, 0.6956], ["O", 0.0607, 0.0898, 0.8323], ["O", 0.7162, 0.4394, 0.7597], ["Hf", 0.7086, 0.4695, 0.5548], ["Mg", 0.5289, 0.7757, 0.8272], ["Mg", 0.8593, 0.1608, 0.5731], ["O", 0.8751, 0.681, 0.0704], ["O", 0.4074, 0.7958, 0.1522], ["O", 0.2545, 0.0097, 0.0562], ["O", 0.1961, 0.6225, 0.8887], ["Mg", 0.7979, 0.6489, 0.7419], ["O", 0.6268, 0.8209, 0.3979], ["Hf", 0.5082, 0.7266, 0.2857], ["Mg", 0.7189, 0.3354, 0.9406], ["O", 0.6927, 0.1571, 0.9424], ["O", 0.2704, 0.5677, 0.5901], ["O", 0.8982, 0.8705, 0.9144], ["O", 0.5981, 0.3107, 0.2204], ["Mg", 0.5713, 0.1665, 0.541], ["Hf", 0.9774, 0.3263, 0.1067], ["O", 0.4308, 0.2521, 0.4651], ["Mg", 0.926, 0.0895, 0.2301], ["Hf", 0.0436, 0.9157, 0.4672], ["Hf", 0.0269, 0.7253, 0.9115], ["O", 0.3762, 0.3171, 0.1774], ["Hf", 0.4253, 0.9556, 0.0408], ["Mg", 0.9405, 0.6253, 0.4781], ["O", 0.0071, 0.0385, 0.5979], ["Hf", 0.2368, 0.4186, 0.9102], ["O", 0.8696, 0.8093, 0.6708], ["O", 0.7186, 0.2846, 0.532], ["Mg", 0.1731, 0.0565, 0.2097], ["Mg", 0.6902, 0.1026, 0.1084], ["O", 0.0963, 0.3143, 0.2733], ["O", 0.457, 0.0197, 0.5206], ["O", 0.1994, 0.2727, 0.5394], ["O", 0.6891, 0.6633, 0.5878], ["Mg", 0.232, 0.4202, 0.2145], ["Hf", 0.2164, 0.6189, 0.4185], ["O", 0.6311, 0.1373, 0.3669], ["O", 0.8397, 0.9207, 0.4542], ["Hf", 0.0503, 0.3281, 0.4424], ["O", 0.5477, 0.1852, 0.7181], ["O", 0.9085, 0.2088, 0.3993], ["Hf", 0.462, 0.1912, 0.2794], ["Hf", 0.7407, 0.2773, 0.3371], ["Mg", 0.1499, 0.1299, 0.9757], ["Hf", 0.7149, 0.841, 0.5806], ["Hf", 0.9473, 0.9688, 0.7607], ["Hf", 0.508, 0.4279, 0.1078], ["O", 0.1074, 0.7513, 0.0697], ["O", 0.3019, 0.4583, 0.3838], ["O", 0.0598, 0.5048, 0.4349], ["O", 0.526, 0.4566, 0.587], ["Hf", 0.3034, 0.1061, 0.5044], ["O", 0.2206, 0.9441, 0.4937], ["O", 0.7985, 0.9656, 0.1641], ["Mg", 0.2977, 0.6563, 0.7402], ["O", 0.46, 0.6137, 0.8023], ["O", 0.5154, 0.0678, 0.1528], ["O", 0.6735, 0.7468, 0.175], ["O", 0.3743, 0.7271, 0.4077], ["Hf", 0.7609, 0.5665, 0.1954], ["O", 0.7861, 0.0528, 0.7082], ["O", 0.5278, 0.3634, 0.9347], ["O", 0.3547, 0.5223, 0.0427], ["O", 0.6914, 0.7056, 0.8741], ["Mg", 0.0168, 0.6403, 0.1883], ["O", 0.2999, 0.1083, 0.3182], ["O", 0.6912, 0.4709, 0.0643], ["Mg", 0.3816, 0.86, 0.5233], ["O", 0.1988, 0.613, 0.2284], ["O", 0.3517, 0.8138, 0.9279], ["O", 0.1068, 0.8484, 0.7953], ["O", 0.6037, 0.9161, 0.9641], ["O", 0.0463, 0.1511, 0.1118], ["O", 0.8763, 0.5235, 0.6102]]}, "structure_after_r2scan": {"lattice_angstrom": [[11.053, -0.111, 0.0], [-0.111, 11.013, -0.062], [0.0, -0.062, 10.956]], "sites_fractional": [["O", 0.3337, 0.8265, 0.689], ["Hf", 0.5274, 0.4603, 0.7772], ["Hf", 0.7511, 0.8059, 0.0062], ["O", 0.0341, 0.9677, 0.2979], ["Hf", 0.2773, 0.6876, 0.0568], ["O", 0.9456, 0.5913, 0.8311], ["O", 0.3626, 0.3766, 0.7411], ["Hf", 0.938, 0.4164, 0.7674], ["O", 0.8788, 0.6967, 0.3198], ["O", 0.5963, 0.8876, 0.7054], ["Hf", 0.3507, 0.405, 0.5477], ["O", 0.8973, 0.3433, 0.9324], ["O", 0.1308, 0.4109, 0.0511], ["O", 0.9649, 0.2876, 0.6295], ["Mg", 0.1154, 0.2067, 0.7026], ["Hf", 0.2688, 0.943, 0.8004], ["O", 0.2729, 0.2479, 0.9243], ["O", 0.1121, 0.3859, 0.7858], ["Hf", 0.7855, 0.8501, 0.2999], ["O", 0.9212, 0.4823, 0.1876], ["O", 0.5461, 0.5611, 0.2419], ["Hf", 0.6234, 0.0542, 0.8094], ["O", 0.0808, 0.7379, 0.4717], ["Mg", 0.3937, 0.2029, 0.8041], ["O", 0.4296, 0.0344, 0.8688], ["O", 0.7455, 0.4679, 0.3701], ["O", 0.8216, 0.2259, 0.174], ["O", 0.2709, 0.0985, 0.6959], ["O", 0.0605, 0.0924, 0.8339], ["O", 0.7142, 0.4417, 0.7598], ["Hf", 0.7096, 0.468, 0.5553], ["Mg", 0.5302, 0.7745, 0.8317], ["Mg", 0.8591, 0.1544, 0.57], ["O", 0.8787, 0.6873, 0.0703], ["O", 0.41, 0.7969, 0.1541], ["O", 0.2535, 0.0057, 0.0441], ["O", 0.1937, 0.6225, 0.8933], ["Mg", 0.8002, 0.6457, 0.7431], ["O", 0.6303, 0.82, 0.3999], ["Hf", 0.5099, 0.7268, 0.2875], ["Mg", 0.716, 0.3375, 0.9367], ["O", 0.6901, 0.1574, 0.9413], ["O", 0.2712, 0.5671, 0.5923], ["O", 0.8959, 0.8729, 0.916], ["O", 0.5993, 0.3089, 0.2166], ["Mg", 0.5706, 0.1666, 0.5384], ["Hf", 0.977, 0.3264, 0.1065], ["O", 0.4306, 0.2531, 0.4634], ["Mg", 0.9263, 0.0912, 0.2308], ["Hf", 0.043, 0.9133, 0.4669], ["Hf", 0.0237, 0.7285, 0.9192], ["O", 0.376, 0.3184, 0.1795], ["Hf", 0.4268, 0.954, 0.0399], ["Mg", 0.9413, 0.6248, 0.4813], ["O", 0.0126, 0.0388, 0.599], ["Hf", 0.2405, 0.4193, 0.9093], ["O", 0.8742, 0.8068, 0.6686], ["O", 0.7197, 0.2839, 0.5311], ["Mg", 0.1704, 0.0439, 0.2036], ["Mg", 0.6888, 0.1051, 0.1085], ["O", 0.0895, 0.3194, 0.2729], ["O", 0.4546, 0.0226, 0.517], ["O", 0.1987, 0.2714, 0.538], ["O", 0.6922, 0.6609, 0.5876], ["Mg", 0.2311, 0.4192, 0.2138], ["Hf", 0.2173, 0.6177, 0.4208], ["O", 0.6289, 0.1374, 0.3639], ["O", 0.8387, 0.9261, 0.4576], ["Hf", 0.0491, 0.3274, 0.4446], ["O", 0.551, 0.1847, 0.7165], ["O", 0.907, 0.2045, 0.3972], ["Hf", 0.4598, 0.1915, 0.2779], ["Hf", 0.7403, 0.2768, 0.3361], ["Mg", 0.1519, 0.1354, 0.9766], ["Hf", 0.7167, 0.8391, 0.5827], ["Hf", 0.9487, 0.9679, 0.7625], ["Hf", 0.508, 0.4282, 0.1091], ["O", 0.1115, 0.7564, 0.075], ["O", 0.2995, 0.4577, 0.3835], ["O", 0.0589, 0.504, 0.439], ["O", 0.5269, 0.4577, 0.5856], ["Hf", 0.3016, 0.1063, 0.5021], ["O", 0.2194, 0.9442, 0.4847], ["O", 0.795, 0.9679, 0.1645], ["Mg", 0.2938, 0.6614, 0.7428], ["O", 0.4554, 0.6151, 0.8013], ["O", 0.5141, 0.0684, 0.1516], ["O", 0.6762, 0.7454, 0.1764], ["O", 0.3756, 0.7273, 0.4091], ["Hf", 0.7631, 0.5664, 0.197], ["O", 0.7859, 0.0459, 0.7059], ["O", 0.5259, 0.3648, 0.9326], ["O", 0.3571, 0.5235, 0.0448], ["O", 0.6919, 0.7038, 0.8743], ["Mg", 0.0186, 0.6455, 0.1928], ["O", 0.2959, 0.1074, 0.313], ["O", 0.6913, 0.4728, 0.064], ["Mg", 0.3798, 0.8625, 0.5252], ["O", 0.1982, 0.6117, 0.2294], ["O", 0.3545, 0.8108, 0.9268], ["O", 0.1033, 0.851, 0.8012], ["O", 0.6027, 0.9129, 0.9638], ["O", 0.0479, 0.1501, 0.1132], ["O", 0.8773, 0.5208, 0.6118]]}, "run_times": ["r²SCAN and HSE06 on the channel's crystal in our DFT code (8 atoms): 26 s on 16 vCPUs (Intel Xeon).", "melt, quench and vibrations of the glass with PET-MAD, 6 runs (104 atoms): 1,534 to 2,556 s each on 4 vCPUs (AMD EPYC).", "r²SCAN relaxation of the glass in our DFT code, 6 runs (104 atoms): 89 to 651 s each on 16 vCPUs (AMD EPYC, Intel Xeon).", "levels of the glass in our DFT code, once with HSE06 and twice with dielectric-dependent PBE0, 6 runs (104 atoms): 507 to 1,567 s each on 16 vCPUs (AMD EPYC, Intel Xeon).", "melt and quench of the insulator on the channel with PET-MAD, 10 runs (221 atoms): 489 to 1,217 s each on 16 vCPUs (AMD EPYC, Intel Xeon).", "r²SCAN relaxation of the stack in our DFT code, 10 runs (221 atoms): 156 to 453 s each on 16 vCPUs (AMD EPYC, Intel Xeon)."]}